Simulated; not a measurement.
{"formula": "Pt2GaAl3", "space_group": "Pmc2_1", "property": "Bader charges", "method": {"name": "r²SCAN, with Bader's analysis of the density", "program": "our DFT code", "known_error": "In our tests on over 100 crystals, our DFT code's and VASP's mean charges of an element differed by 0.01 e in the median, and by about 0.3 e at most, in perchlorates, where our DFT code's match a calculation with all the electrons."}, "notes": ["Sites are numbered by element in the order of the structure's list, and are given only where an element's atoms differ by 0.05 e or more.", "A Bader charge is not an oxidation state: in a salt it's usually smaller, and in an alloy it also counts how the atoms share the space.", "Our own script averages the atoms' charges, and gives any maximum of the density on a bond between two like atoms of a non-metal or metalloid to those atoms.", "Electrons between the atoms, as in an electride, count as an atom's unless the density has a maximum there.", "The values leave out spin–orbit coupling."], "values": {"mean_charges_e": {"Pt": -3.18, "Ga": 0.44, "Al": 1.97}, "charges_of_unlike_sites_e": {"Pt1": -3.54, "Pt2": -2.81, "Al1": 2.05, "Al2": 1.84, "Al3": 2.02}, "mean_basin_volumes_Å3": {"Pt": 30.1, "Ga": 14.1, "Al": 6.3}}, "structure": {"cell": {"a": 3.934, "b": 7.981, "c": 5.95}, "sites": [["Pt", "2a", 0, 0.0984, 0], ["Pt", "2b", 0.5, 0.3943, 0.4857], ["Ga", "2a", 0, 0.4085, 0.8024], ["Al", "2a", 0, 0.2085, 0.3967], ["Al", "2b", 0.5, 0.0859, 0.6859], ["Al", "2b", 0.5, 0.2921, 0.0861]], "relaxed_in": "r²SCAN", "starting_structure": "a calculated one from the Alexandria database"}, "ground_state": {"method": "r²SCAN", "program": "our DFT code", "energy_above_hull_meV_per_atom": 124, "magnetic_order": "none"}, "run_times": {"this_property": ["Our DFT code, r²SCAN single point with Bader charges (12 atoms, 490 k-points): 21 s on 16 vCPUs (AMD EPYC)."]}}